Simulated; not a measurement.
{"formula": "Hf4Zr5", "space_group": "I4/mmm", "property": "relaxed structure and formation energy", "method": {"name": "r²SCAN", "program": "dft", "known_error": "On alloys and other crystals with few anions or none in our tests, it missed measured formation enthalpies by 0.05 eV per atom and volumes by 1.5% on average. Its competing phases and elements may have used any of our builds. Put on one zero, their energies agreed within 0.13 meV per atom in nine of ten, but about one magnetic run in fifty ended in another state."}, "notes": ["A learned potential took the relaxation's first steps, and DFT finished it. No distortion of lower symmetry was looked for, except any that an order of spins or orbitals brings, so the crystal may be unstable against one.", "The values with spin–orbit coupling rest on a further run, with no atom moved. All the others leave it out.", "The hull is built from a list of measured and predicted phases of these elements, in the same method. Most of those were relaxed by a learned potential and then loosely by DFT, which in a few left the potential's cell as it was.", "In our tests the cohesive energies of 22 transition metals missed by 0.4 eV per atom on average, and a compound carries its elements' errors in proportion.", "The states at the Fermi level are averaged over about 0.1 eV.", "A label such as Zr1 counts that element's sites, in the structure's order.", "The formation energy is relative to hcp Hf and ω-Zr (lower in r²SCAN than its usual form).", "Our list of phases has no other structure of this formula, so none was compared."], "values": {"formation_energy_eV_per_atom": 0.078, "energy_above_hull_meV_per_atom": 103, "cohesive_energy_eV_per_atom": 5.91, "band_gap_eV": 0.0, "states_at_fermi_level_per_eV_per_atom": 1.37, "unenhanced_sommerfeld_coefficient_mJ_per_K2_per_mol_of_atoms": 3.22, "density_g_per_cm3": 9.4, "volume_Å3_per_atom": 22.97, "magnetic_order": "none", "formation_energy_with_spin_orbit_eV_per_atom": 0.073, "band_gap_with_spin_orbit_eV": 0.0, "states_at_fermi_level_with_spin_orbit_per_eV_per_atom": 1.36, "dimensions_of_bonding": 3, "is_polar": false, "nearest_neighbours_Å": {"Zr–Zr": 3.16, "Hf–Zr": 3.17}, "neighbours": {"Hf": "8 Zr (4 at 3.17 and 4 at 3.19 Å) and 4 Hf (2 at 3.18 and 2 at 3.20 Å) [cuboctahedron]", "Zr1": "4 Zr at 3.16 Å and 8 Hf at 3.19 Å [cuboctahedron]", "Zr2": "6 Zr (1 at 3.16, 4 at 3.22 and 1 at 3.27 Å) and 6 Hf (4 at 3.17 and 2 at 3.19 Å) [cuboctahedron]"}, "lowest_mixture_of_other_formulas": [{"formula": "HfZr2", "space_group": "P6/mmm", "share_of_atoms": 0.833, "formation_energy_eV_per_atom": -0.03, "structure_is_from": "OQMD"}, {"formula": "Hf", "share_of_atoms": 0.167}], "energy_above_that_mixture_meV_per_atom": 103}, "structure": {"cell": {"a": 9.587, "c": 4.5}, "sites": [["Hf", "8h", 0.3331, 0.3331, 0], ["Zr", "2a", 0, 0, 0], ["Zr", "8i", 0.3297, 0, 0]], "relaxed_in": "r²SCAN", "before_relaxation": {"source": "a calculated one from the Alexandria database", "space_group": "I4/mmm", "cell": {"a": 9.572, "c": 4.492}, "sites": [["Hf", "8h", 0.333, 0.333, 0], ["Zr", "2a", 0, 0, 0], ["Zr", "8i", 0.3301, 0, 0]]}}, "notes_on_the_results": {"notes": ["No lower state came from starting with parallel or opposed spins."]}, "run_times": {"relaxation_and_ground_state": ["The learned potential PET-MAD, first guess at the structure, which DFT may not use (9 atoms): 10 s on 4 vCPUs (AMD EPYC).", "r²SCAN single point, 16 runs: from 11 s (9 atoms, 160 k-points, light settings) to 92 s (18 atoms, 80 k-points, spin-polarised, light settings) on 4 vCPUs (Intel Xeon), summing to 11 min.", "r²SCAN single point, 2 runs (spin-polarised, light settings): 20 s (9 atoms, 160 k-points) and 23 s (18 atoms, 80 k-points) on 16 vCPUs (Intel Xeon).", "r²SCAN relaxation (9 atoms, 180 k-points, 5 steps): 29 s on 4 vCPUs (Intel Xeon).", "r²SCAN single point with band energies (9 atoms, 192 k-points, bands at 129 k-points): 13 s on 16 vCPUs (Intel Xeon).", "r²SCAN single point with density of states (9 atoms, 81 k-points, 648-point k-mesh for the density of states): 33 s on 4 vCPUs (Intel Xeon).", "r²SCAN+SOC single point with density of states (9 atoms, 81 k-points, 648-point k-mesh for the density of states): 23 s on 16 vCPUs (Intel Xeon).", "Together these used 70 vCPU-minutes."]}}